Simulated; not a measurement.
{"formula": "Na2HgO2", "space_group": "I4/mmm", "property": "point defect", "of": {"defect": "interstitial Na"}, "method": {"name": "DD-RSH-CAM supercell at one k-point, with the atoms held where r²SCAN left them after a search in PBEsol, and corrected for its size", "program": "VASP 6.6.1, with our DFT code for the band gap and the permittivities, and pydefect 0.10.1 for the correction"}, "notes": ["Charges from +1 to −1 were calculated, in a supercell of 60 atoms whose images lie 9.8 Å apart. There, at one mean-value k-point, away from Γ, VASP relaxed seven defect structures with PBEsol, and then, with r²SCAN, the best at each charge that the defect held. A relaxation stops, often at its first step in the second functional, once it is predicted to gain under 4 meV more in the first or 8 meV in the second, and that gain is counted. One that runs out of steps may have up to 50 meV left. The size correction (after Kumagai and Oba) uses a static permittivity of 5.8 to 7.3 by axis.", "Only its likeliest places were calculated, so a lower one may have been missed. Only the nearest neighbours are listed, so longer bonds may be left out.", "In our tests on nine oxides of Zn, Cd or main-group metals, DD-RSH-CAM's gap was always wider than the measured one, by 0.7 eV on average. So this gap may be too wide, and levels may lie nearer one edge or both than is given.", "The remaining notes are on the crystal's structure and ground state.", "The gap in r²SCAN is typically 20 to 30% too narrow, by our tests."], "caution": "Some of these results are doubtful; see the notes after them.", "structure": {"cell": {"a": 3.388, "c": 13.296}, "sites": [["Na", "4e", 0, 0, 0.3229], ["Hg", "2a", 0, 0, 0], ["O", "4e", 0, 0, 0.1487]], "relaxed_in": "r²SCAN", "starting_structure": "a measured one from the Crystallography Open Database"}, "values": {"host_band_gap_eV": 4.6, "stable_charges": [1], "further_charges_may_be_stable": true, "transition_levels": []}, "ground_state": {"method": "r²SCAN", "program": "our DFT code", "energy_above_hull_meV_per_atom": 0, "magnetic_order": "none"}, "notes_on_the_results": {"notes": ["VASP then ran DD-RSH-CAM on three of the defect's structures and on the perfect cell, with the atoms held. Those are the states that were stable in r²SCAN or might become so, and the hybrid hasn't tested any other charge. The valence-band top is the perfect cell's highest level, moved by r²SCAN's step from its k-point to the true top, and the gap of 4.6 eV is DD-RSH-CAM's by our DFT code. These values leave out spin–orbit coupling, which narrows the ground state's gap by 0.09 eV. DD-RSH-CAM's share of exact exchange falls from 100% at short range to 29% at long range, which is the inverse of the crystal's electronic permittivity, and is half way between at 0.4 Å.", "The study in r²SCAN has these doubts. A charge more negative than 0 would be unusual for this defect, and isn't counted. Whether a charge more negative than +1 is stable isn't known, since that turns on an energy that this method can't give. The hybrid ran only on its structures, so a level beside a charge of −1 isn't settled here either.", "As the Fermi level rises through the gap, the defect's charge seems to go from +1 to −1. (+1/−1) isn't settled, and came out 4.35 eV above the valence-band top and 0.25 eV below the conduction-band bottom. It takes more than one electron at once, but there the charge 0 lies 0.02 eV higher by a hydrogen-like estimate, so near that a negative U isn't shown.", "Counting from the valence-band top, the study from r²SCAN's energies, in HSE06's gap of 3.0 eV, has (+1/−1) at 2.71 eV. That puts (+1/−1) 0.24 eV below HSE06's conduction-band bottom. Not all of that study's levels are settled.", "At a charge of +1, it has 4 O at 2.13 to 2.15 Å and 4 Na at 2.35 Å. At a charge of −1, it has 2 O at 2.22 Å, 1 Hg at 2.65 Å and 1 Na at 2.67 Å, and one Hg atom has moved 1.3 Å away from it.", "At a charge of −1 the defect has more electrons than its kind usually holds. The extra electrons may be trapped on the host's atoms beside it, and no run shows whether they would be lower if trapped far away.", "The remaining notes are on the crystal's structure and ground state.", "Learned potentials relaxed some other structures of this formula and put them higher, and DFT didn't calculate them, so one may still be lower."], "on_the_method": {"known_error": "This sort of defect wasn't checked systematically, but donors' levels deeper than 0.1 eV were 0.4 eV from measured ones on average, and anion vacancies' 0.2 eV."}}, "run_times": {"this_property": ["Our DFT code, r²SCAN DFPT permittivity and Born charges with their ground state (5 atoms, 243 k-points, further k-points of its own for the field's response): 14 s on 4 vCPUs (AMD EPYC).", "Our DFT code, RPA@r²SCAN dielectric matrix at one q-point with its ground state (5 atoms, 9 k-points, 685 empty bands, 150 eV screening cutoff): 7 s on 4 vCPUs (AMD EPYC).", "Our DFT code, DD-RSH-CAM single point (5 atoms, 147 k-points): 18 s on 16 vCPUs (AMD EPYC).", "Our DFT code, DD-RSH-CAM's screened stand-in single point with band energies, 2 runs (5 atoms, 147 k-points): 19 s (bands at 2 k-points) and 23 s (bands at 1 k-point) on 16 vCPUs.", "Our DFT code, r²SCAN single point (5 atoms, 147 k-points): 3 s on 4 vCPUs (AMD EPYC).", "Our DFT code, HSE06 single point with band energies, 2 runs (5 atoms, 147 k-points): 14 s (bands at 1 k-point) and 19 s (bands at 2 k-points) on 16 vCPUs (AMD EPYC).", "Our DFT code, r²SCAN single point with band energies (5 atoms, 243 k-points, bands at 4 k-points): 5 s on 4 vCPUs (AMD EPYC).", "Our DFT code, r²SCAN DFPT Γ-point phonons, permittivity and Born charges with their ground state (5 atoms, 243 k-points, further k-points of its own for the field's response): 24 s on 4 vCPUs (AMD EPYC).", "pydefect, finite-size charge corrections, 9 runs: 2 to 3 s each on 4 vCPUs (AMD EPYC), summing to 23 s.", "Its runs, timed or not, include those on the perfect crystal, and the semilocal search for the defect's structures."]}}